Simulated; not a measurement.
{"property": "segregation of a dopant, solute or vacancy to a planar fault", "host": "Ag", "host_structure": "fcc", "fault": "coherent twin boundary on (1 1 1)", "guest": "Sn on a site of Ag", "series": ["Guests on sites of Ag at the coherent twin boundary on (1 1 1) in fcc Ag"], "definition": "A segregation energy is that of the cell with the guest at a site, less that with it at the reference, 7.1 Å from the fault's middle. A negative one means that the fault binds the guest.", "method": "r²SCAN in VASP 6.6.1, with plane waves and PAW, in a fixed periodic cell of 168 sites, in which the faults lie 17 Å apart and the guest 10.1 Å from its images. The learned potential PET-MAD, which knows no charge, relaxed 12 starts, with the guest or its neighbours pushed off each site. r²SCAN relaxed every atom, from each ideal site, with no shake to break a start's symmetry. It took the PAW files Ag and Sn_d, and our own optimiser moved the atoms. Any Bader charges are critic2's, on VASP's grid, and any moments are within the PAW spheres. The plane waves had a cutoff of 350 eV, with Gaussian smearing of 0.2 eV, and energies are taken to zero width. It was relaxed on 4×4×1 k-points, and its energy is on 6×6×2. Each final structure was run with and without spin, on the coarser mesh, and the lower state kept. PBEsol and RPBE repeated the main sites as single points on r²SCAN's structures, at 350 and 350 eV. The structures were scaled by 0.987 for PBEsol and 1.026 for RPBE, which brings the pure host to that functional's own volume. There is no spin–orbit coupling, and no vibration or temperature. Neighbours are listed out to 3.54 Å, or to 1.22 times the nearest one's distance if that is more. The clean fault's and the perfect crystal's values are from smaller cells, with their own meshes and cutoffs.", "known_errors": "No segregation energy has been checked directly. The changes that they imply in an intrinsic fault's energy missed their check against four measured alloys of Cu and Ag, with 5 to 10% of solute: all fell, as measured, but the median error was 75% (8 mJ/m²), and the three of Cu fell too far. Wider or longer cells, or denser k-meshes, moved the energies of ten substitutional solutes in nonmagnetic elemental metals by 0.005 eV (5%) on average, and at most by 0.02. Larger cells weren't tried in compounds. A search with three times the starts and no symmetry changed one of 13 cases drawn at random, none of them an interstitial, by over 0.01 eV. That was Ni in TiN, by 0.06, which can leave its site in several directions. A metal's expansion is an estimate, corrected by the finer mesh's stress and a guessed stiffness, and can differ by 0.05 Å from its relaxed structure's. Any checks and tests that are quoted were made in another program, our DFT code, on like cells. On six nonmagnetic solutes in metals, the two programs' segregation energies differed on average by 0.005 eV (6%) in r²SCAN, and 0.006 (9%) in PBEsol and RPBE.", "segregation_energy_on_the_site_nearest_the_fault's_middle_eV": {"r2SCAN": -0.025, "PBEsol": -0.037, "RPBE": -0.018}, "agreement": "The methods agree on the sign. They span 0.019, or 71% of their mean size.", "sites": [{"height_ang": 0.0, "segregation_energy_eV": {"r2SCAN": -0.025, "PBEsol": -0.037, "RPBE": -0.018}, "r2SCAN": {"without_the_guest": {"stacking": "hexagonal", "neighbours_ang": "6 Ag at 2.904, 6 Ag at 2.909"}, "neighbours_ang": "6 Ag at 2.936, 6 Ag at 2.945", "move_off_the_site_ang": 0.0, "bader_charge_e": 0.3, "segregation_on_the_coarser_mesh_eV": -0.019}}, {"height_ang": -2.38, "segregation_energy_eV": {"r2SCAN": -0.009, "PBEsol": -0.02, "RPBE": -0.004}, "r2SCAN": {"without_the_guest": {"stacking": "cubic", "neighbours_ang": "9 Ag at 2.904, 3 Ag at 2.909"}, "neighbours_ang": "6 Ag at 2.935, 6 Ag at 2.945", "move_off_the_site_ang": 0.0, "bader_charge_e": 0.3, "segregation_on_the_coarser_mesh_eV": 0.0}}, {"height_ang": -4.75, "segregation_energy_eV": {"r2SCAN": 0.0}, "r2SCAN": {"without_the_guest": {"stacking": "cubic", "neighbours_ang": "12 Ag at 2.905"}, "neighbours_ang": "6 Ag at 2.935, 6 Ag at 2.945", "move_off_the_site_ang": 0.0, "bader_charge_e": 0.3, "segregation_on_the_coarser_mesh_eV": 0.005}}, {"height_ang": -7.12, "role": "the reference", "stands_at_eV": 0.0, "r2SCAN": {"without_the_guest": {"stacking": "cubic", "neighbours_ang": "12 Ag at 2.905"}, "neighbours_ang": "6 Ag at 2.935, 6 Ag at 2.945", "move_off_the_site_ang": 0.0, "bader_charge_e": 0.3}}], "clean_fault_r2SCAN": {"energy_mJ_per_m2": 9.3, "expansion_along_the_normal_ang": 0.01, "volume_for_each_site_ang3": 17.33}, "perfect_crystal_r2SCAN": {"space_group": "Fm-3m (225)", "unstrained_cell_to_which_the_indices_refer": {"a_ang": 4.106, "b_ang": 4.106, "c_ang": 4.106, "alpha": 90.0, "beta": 90.0, "gamma": 90.0}, "bulk_modulus_at_fixed_shape_and_sites_GPa": 103}, "structures_r2SCAN": {"about": "The atoms are those nearest the guest, in Å from it, with z along the fault's normal.", "cell_ang": [[8.711, -5.029, 0.0], [0.0, 10.058, 0.0], [0.0, 0.0, 33.229]], "at_a_height_of_0.0_ang": ["Sn 0.000 0.000 0.000", "Ag 1.471 2.541 0.000", "Ag 2.936 0.003 0.000", "Ag -1.465 -2.544 0.000", "Ag 1.465 -2.544 0.000", "Ag -2.936 0.003 0.000", "Ag -1.471 2.541 0.000", "Ag 1.468 0.847 -2.408", "Ag 1.468 0.847 2.408", "Ag 0.000 -1.695 -2.408", "Ag 0.000 -1.695 2.408", "Ag -1.468 0.847 -2.408", "Ag -1.468 0.847 2.408", "Ag -2.911 -1.680 -2.389", "Ag -2.911 -1.680 2.389", "Ag 2.911 -1.680 -2.389", "Ag 2.911 -1.680 2.389", "Ag 0.000 3.361 -2.389", "Ag 0.000 3.361 2.389", "Ag -4.353 -2.513 0.000", "Ag 0.000 5.026 0.000", "Ag 4.353 -2.513 0.000", "Ag 1.453 -4.196 -2.386", "Ag 1.453 -4.196 2.386", "Ag -2.907 3.356 -2.386", "Ag -2.907 3.356 2.386", "Ag -1.452 -0.838 -4.763", "Ag -1.452 -0.838 4.763", "Ag 1.452 -0.838 -4.763", "Ag 1.452 -0.838 4.763"], "at_the_reference": ["Sn 0.000 0.000 0.000", "Ag 1.467 2.542 -0.001", "Ag 2.935 0.000 -0.001", "Ag -1.467 -2.542 -0.001", "Ag 1.467 -2.542 -0.001", "Ag -2.935 0.000 -0.001", "Ag -1.467 2.542 -0.001", "Ag -1.468 -0.848 2.409", "Ag 1.468 -0.848 2.409", "Ag 0.000 1.695 2.409", "Ag 1.468 0.848 -2.409", "Ag 0.000 -1.695 -2.409", "Ag -1.468 0.848 -2.409", "Ag 2.910 1.680 2.388", "Ag -2.910 -1.680 -2.389", "Ag 0.000 -3.360 2.388", "Ag 2.910 -1.680 -2.389", "Ag -2.910 1.680 2.388", "Ag 0.000 3.360 -2.389", "Ag -4.355 -2.515 0.000", "Ag 0.000 5.029 0.000", "Ag 4.355 -2.515 0.000", "Ag 2.907 -3.355 2.381", "Ag 1.452 -4.196 -2.381", "Ag -1.452 4.196 2.381", "Ag -2.907 3.355 -2.381", "Ag 1.452 0.838 4.763", "Ag 0.000 -1.676 4.763", "Ag -1.452 0.838 4.763", "Ag -1.452 -0.838 -4.765"]}, "run_times": ["r²SCAN relaxation of the perfect crystal, in VASP (1 atoms): 360 s on 16 vCPUs (AMD EPYC).", "r²SCAN relaxation of a fault, with single points of it and of the perfect crystal, in VASP (14 atoms): 1,988 s on 32 vCPUs (AMD EPYC).", "a search of a guest's sites and forms on the learned potential PET-MAD (168 atoms): 59 s on 16 vCPUs (AMD EPYC).", "r²SCAN runs of the wide cell without a guest, in VASP, 2 runs (168 atoms): 2,856 to 20,328 s each on 32 vCPUs (AMD EPYC, Intel Xeon).", "r²SCAN relaxation and single point of a guest at one site, in VASP, 4 runs (168 atoms): 9,525 to 17,060 s each on 32 vCPUs (AMD EPYC, Intel Xeon).", "PBEsol search for the perfect crystal's volume, in VASP (1 atoms): 79 s on 16 vCPUs (AMD EPYC).", "PBEsol single points on r²SCAN's structures, in VASP, 3 runs (168 atoms): 4,234 to 6,958 s each on 32 vCPUs (AMD EPYC, Intel Xeon).", "RPBE search for the perfect crystal's volume, in VASP (1 atoms): 108 s on 16 vCPUs (AMD EPYC).", "RPBE single points on r²SCAN's structures, in VASP, 3 runs (168 atoms): 5,284 to 12,243 s each on 32 vCPUs (AMD EPYC, Intel Xeon)."]}